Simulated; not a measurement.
{"formula": "Ag2AlBS4", "space_group": "I-4", "property": "Seebeck coefficient against doping and temperature", "of": {"carriers": "holes"}, "method": {"name": "Boltzmann equation at a constant relaxation time, on r²SCAN's bands with spin–orbit coupling", "program": "The DFT code and BoltzTraP2 26.3.1"}, "notes": ["BoltzTraP2 interpolated the bands from 234 k-points that symmetry leaves distinct, and misses further points near the edges by about 2 meV.", "Each mass is that of one parabolic band with as many holes and the same conductivity or Seebeck coefficient.", "The values without an axis are for grains of all orientations side by side.", "While one sign of carrier conducts, the coefficient depends on how the relaxation time changes with energy, and not on its length. The second set of values has scattering in proportion to the density of states, which in doped crystals missed measurements by more, nearly always falling short, and sometimes had the wrong sign.", "Doping only moves the Fermi level in the static crystal's bands, which is crude at 10²¹ per cm³. Phonon drag and polarons are left out, and whether the crystal can be so doped or so heated isn't calculated.", "The remaining notes are on the crystal's structure and ground state.", "r²SCAN puts Cu's and Ag's filled d levels too high, so such a compound's gap is typically 0.6 to 1.1 eV too narrow, and can close."], "caution": "Some of these results are doubtful; see the notes after them.", "structure": {"cell": {"a": 5.59, "c": 9.546}, "sites": [["Ag", "2a", 0, 0, 0], ["Ag", "2c", 0, 0.5, 0.25], ["Al", "2b", 0, 0, 0.5], ["B", "2d", 0, 0.5, 0.75], ["S", "8g", 0.1821, 0.2784, 0.6353]], "relaxed_in": "r²SCAN", "starting_structure": "a calculated one from the Alexandria database"}, "values": {"net_doping_per_cm3": [1e+18, 1e+19, 1e+20, 1e+21], "seebeck_coefficient_microvolt_per_K": {"300 K": [623, 426, 239, 105], "600 K": [741, 543, 348, 169], "900 K": [790, 592, 395, 203]}, "seebeck_coefficient_with_scattering_by_density_of_states_microvolt_per_K": {"300 K": [526, 330, 150, 31], "600 K": [649, 452, 258, 100], "900 K": [721, 523, 327, 149]}, "seebeck_coefficient_by_axis_microvolt_per_K": {"a": {"300 K": [629, 432, 246, 109], "600 K": [745, 547, 351, 170], "900 K": [791, 593, 395, 202]}, "c": {"300 K": [593, 396, 206, 70], "600 K": [716, 518, 324, 162], "900 K": [787, 589, 392, 210]}}, "conductivity_over_relaxation_time_1e18_per_ohm_m_s": {"300 K": [0.024, 0.24, 2.3, 18], "600 K": [0.018, 0.18, 1.7, 15], "900 K": [0.014, 0.14, 1.4, 13]}, "conductivity_over_relaxation_time_by_axis_1e18_per_ohm_m_s": {"a": {"300 K": [0.03, 0.3, 2.9, 24], "600 K": [0.023, 0.23, 2.3, 20], "900 K": [0.019, 0.19, 1.9, 17]}, "c": {"300 K": [0.012, 0.12, 1.1, 5.8], "600 K": [0.0069, 0.069, 0.66, 5.1], "900 K": [0.0052, 0.052, 0.51, 4.5]}}, "fermi_level_below_the_valence_band_top_eV": {"300 K": [-0.12, -0.06, 0.01, 0.11], "600 K": [-0.31, -0.19, -0.07, 0.07], "900 K": [-0.53, -0.35, -0.17, 0.03]}, "conductivity_mass_in_electron_masses": {"300 K": [1.2, 1.2, 1.2, 1.6], "600 K": [1.6, 1.6, 1.6, 1.9], "900 K": [2.0, 2.0, 2.0, 2.2]}, "seebeck_mass_in_electron_masses": {"300 K": [2.7, 2.7, 2.9, 3.8], "600 K": [3.4, 3.4, 3.5, 3.7], "900 K": [3.3, 3.3, 3.3, 3.3]}, "highest_power_factor_over_relaxation_time_1e10_W_per_m_K2_s": {"300 K": 19, "600 K": 44, "900 K": 53}, "doping_at_that_power_factor_per_cm3": {"300 K": 1e+21, "600 K": 1e+21, "900 K": 1e+21}, "seebeck_coefficient_at_that_power_factor_microvolt_per_K": {"300 K": 105, "600 K": 169, "900 K": 203}, "gap_of_these_bands_eV": 2.54}, "ground_state": {"method": "r²SCAN", "program": "dft", "energy_above_hull_meV_per_atom": 28, "magnetic_order": "none"}, "notes_on_the_results": {"notes": ["The bands have a gap of 2.54 eV, against a gap of 2.56 eV without spin–orbit coupling.", "Within 0.3 eV of their top, the valence bands have maxima at a point near k = (0.6, 0.04, 0.01) (4 valleys, with one spin), at a point near k = (0.6, 0.04, 0.01) (4 valleys, with one spin, 0.02 eV lower) and at Γ (one valley, 0.19 eV lower). Here k is in the reciprocal axes of the conventional cell. Valleys with a barrier of under 15 meV between them count as one. Where the coupling parts the spins, a valley that is named for a point may lie beside it.", "The highest power factor is sought among the dopings of 10¹⁷ to 10²¹ per cm³ that give the coefficient the carriers' own sign, and leave the Fermi level within 0.5 eV of the gap. At 300, 600 and 900 K it is still rising at one of those limits."], "on_the_method": {"known_error": "In our only tests with gaps over 1 eV in r²SCAN, on three oxides and TiCoSb, whose gaps reach 2.2 eV, it fell short of all 14 measured coefficients, typically by a third."}}, "run_times": {"this_property": ["r²SCAN+SOC single point with band energies, 3 runs (8 atoms, 4×4×4 k-mesh): from 12 s (bands at 50 k-points) to 26 s (bands at 185 k-points) on 16 vCPUs (AMD EPYC), summing to 51 s.", "BoltzTraP2, band interpolation and Boltzmann transport (8 atoms, 12 bands, 234 irreducible k-points): 6 s on 4 vCPUs (Intel Xeon).", "BoltzTraP2, band interpolation and search for valleys (8 atoms, 12 bands, 234 irreducible k-points): 3 s on 4 vCPUs (Intel Xeon).", "Together these used 14 vCPU-minutes."]}}